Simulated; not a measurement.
{"formula": "LiTiO(AsO4)", "space_group": "Pnma", "property": "lattice thermal conductivity", "of": {"temperature_K": 300}, "method": {"name": "the phonons' Boltzmann equation with three-phonon, four-phonon and isotope scattering, and wave-like tunnelling between branches, on forces from r²SCAN", "program": "The DFT code, phono3py 4.13 and FourPhonon 1.3, with our own scripts for the force constants", "known_error": "In our tests near 300 K, some in PBEsol, crystals that were too anharmonic for this method or had imaginary modes came out at 0.3 to 4 times the measured value."}, "notes": ["The crystal is taken as perfectly ordered, and any mixing of its elements on one kind of site, as in a solid solution, would usually lower the conductivity, and greatly if their masses differ widely.", "An element's sites are numbered in the order in which the structure lists them.", "Wavevectors q are in the reciprocal axes of the conventional cell.", "The remaining notes are on the crystal's structure and ground state.", "In a wide-gap oxide of Ti, V, Nb, Ta, Mo or W, the gap in r²SCAN is typically 0 to 15% below the measured edge of absorption, by our tests."], "caution": "Some of these results are doubtful; see the notes after them.", "values": {"conductivity_W_per_m_K": null}, "structure": {"cell": {"a": 7.506, "b": 6.589, "c": 7.46}, "sites": [["Li", "4a", 0, 0, 0], ["Ti", "4c", 0.1641, 0.25, 0.2756], ["As", "4c", 0.3734, 0.25, 0.8694], ["O", "4c", 0.0627, 0.25, 0.5099], ["O", "4c", 0.1888, 0.25, 0.9993], ["O", "4c", 0.3845, 0.25, 0.3348], ["O", "8d", 0.126, 0.5459, 0.2352]], "relaxed_in": "r²SCAN", "starting_structure": "a calculated one from the Materials Project"}, "ground_state": {"method": "r²SCAN", "program": "dft", "energy_above_hull_meV_per_atom": 0, "magnetic_order": "none"}, "notes_on_the_results": {"notes": ["The conductivity isn't settled, since the calculation gives its phonons a mean width of 12.0% of their frequencies, which is too wide for the method, whose limit is 8%. That width may be the method's error, since the crystal has stiff bonds, with phonons up to 991 cm⁻¹, and where such bonds swing, as in a molecular ion, this method can overstate four-phonon scattering. Without four-phonon scattering, whose calculated rates are unsure once they are so high, the mean width would be 4.6%. The fitted force constants give no imaginary phonon.", "The solution itself came to 1.77 W/(m K), as a mean over directions. That and the figures below may be far off, and count as no values. In our tests, crystals that were too anharmonic mostly came out at 0.4 to 0.9 times their measured conductivities, but CuI at 4 times. The force constants were fitted to the forces in 46 randomly displaced supercells, with Born charges found by perturbation theory with r²SCAN.", "By direction, the solution came to 1.65 W/(m K) along a, 2.03 along b and 1.64 along c.", "The heat capacity is 2.60 MJ/(m³ K). In displacements as large as classical thermal motion's, the cubic forces are 16% of the harmonic ones. The strongest bonds set that figure, which says little of a loosely held atom. Over all the modes, most of which carry little heat, the phonons' widths are on average 12.0% of their frequencies, and would be 4.6% without four-phonon scattering. Four-phonon collisions make 28% of the scattering of those that carry the heat.", "Half of the heat is carried by phonons below 70 cm⁻¹, and nine tenths below 404, in a spectrum that reaches 991 and whose widest gap runs from 553 to 725. Half is carried by free paths of over 6.7 nm, in modes that hold 0.70% of the heat capacity. Half is carried by phonons that are faster than 3.2 km/s, and half by those that live longer than 1.7 ps. These medians follow whichever modes still carry the heat, so more scattering can raise them.", "By frequency, in steps of 100 cm⁻¹ from zero, the shares of the heat are 66, 10, 6, 8, 4 and 2%, with 4% above 600. By branch, counted from the lowest at each wavevector, the first 6 carry 21, 21, 16, 3, 4 and 2%, and the other 90 together 33%.", "These are the 8 modes with the largest shares of the heat on this mesh of 175 wavevectors, each with its number of equivalent wavevectors, its frequency, speed and lifetime, and their joint share: branch 2 at q = (0, 0, 1/5), ×2, 37 cm⁻¹, 4.0 km/s, 12 ps, 5.0%; branch 2 at q = (1/5, 0, 0), ×2, 36 cm⁻¹, 4.0 km/s, 10 ps, 4.3%; branch 3 at q = (1/5, 0, 0), ×2, 51 cm⁻¹, 5.4 km/s, 4.6 ps, 3.4%; branch 3 at q = (0, 0, 1/5), ×2, 55 cm⁻¹, 5.8 km/s, 3.6 ps, 3.0%; branch 1 at q = (1/5, 0, 1/5), ×4, 39 cm⁻¹, 3.2 km/s, 6.2 ps, 2.7%; branch 1 at q = (1/5, 1/7, 1/5), ×8, 46 cm⁻¹, 3.1 km/s, 3.6 ps, 2.6%; branch 1 at q = (1/5, 1/7, 0), ×4, 44 cm⁻¹, 3.7 km/s, 4.6 ps, 2.5%; branch 1 at q = (0, 1/7, 1/5), ×4, 43 cm⁻¹, 3.4 km/s, 5.2 ps, 2.4%. The modes nearest Γ also stand for the longer waves that the mesh misses, so their shares, and those of the lowest frequencies, depend on the mesh. The four-phonon rates are sampled at random, so the lifetime and share of a mode that is scattered mostly that way can be far off.", "It would be 36% higher without four-phonon scattering, 1% higher with one isotope of each element, and the same by relaxation times. Tunnelling between modes gives 43% of it, or 0.76 W/(m K), which is left out of the shares of the heat above. Our own correction for the longest sound waves, which phono3py's mesh samples poorly, gives 10% of the conductivity. In grains of 100 nm, whose walls scatter every phonon, it is 1.65 W/(m K), or 93% as much. That includes 0.76 W/(m K) of tunnelling, which was calculated again with the walls' scattering added to the modes' widths. Of the heat in those grains, tunnelling aside, half is carried below 76 cm⁻¹ and nine tenths below 423, and the lowest three branches carry 53%. With tunnelling, the conductivity within such a grain is 1.51 W/(m K) along a, 1.94 along b and 1.50 along c. Tunnelling isn't calculated again for the mean values without four-phonon scattering and with one isotope of each element, but is held at 0.76 W/(m K).", "By the fitted force constants, the lowest optical mode at Γ is 61 cm⁻¹, with 80% of its kinetic energy on O (40% on O1 and 34% on O4) and 20% on As; and the lowest mode of the waves that double the cell, at q = (0, 0, 1/2), is 62 cm⁻¹, with 82% of its kinetic energy on O (36% on O4 and 31% on O1) and 13% on As. A mode can be low because its atoms are heavy, so these shares needn't show which atom is held most loosely.", "At 300 K its phonons are strongly damped. Heat then also shifts their frequencies, which is left out, and can change the value by a third or more. The widths and the four-phonon share may be too high, and the conductivity too low, since the crystal has stiff bonds, with phonons up to 991 cm⁻¹, and where such bonds swing, as in a molecular ion, this method can overstate four-phonon scattering.", "A separate calculation of its harmonic spectrum, by frozen waves, found no imaginary mode at its own wavevectors."]}, "run_times": {"this_property": ["Drawing of randomly displaced supercells: 3 s on 4 vCPUs (AMD EPYC).", "r²SCAN single point, 50 runs: from 7 s (128 atoms, 2 k-points) to 53 s (160 atoms, 2×2×2 k-mesh) on 16 vCPUs, summing to 16 min.", "r²SCAN DFPT permittivity and Born charges with their ground state (32 atoms, 36 k-points, further k-points of its own for the field's response): 24 s on 16 vCPUs (AMD EPYC).", "phono3py and FourPhonon, phonon Boltzmann transport with three-phonon scattering and randomly sampled four-phonon processes, after a fit of force constants to given forces (32 atoms, 175 three-phonon q-points): 6.4 min on 16 vCPUs (AMD EPYC).", "Together these used 6.0 vCPU-hours."]}}